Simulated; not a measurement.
{"formula": "NpOAt", "space_group": "P4/nmm", "property": "one free layer's structure and bands, and the energy to peel it off the crystal", "method": {"name": "r²SCAN+rVV10, with HSE06 for the gap that is marked so", "program": "dft", "known_error": "Layers with moments or a Hubbard U are all but untested against measurement, and in our tests of r²SCAN+rVV10 on others its exfoliation energies lay within the wide scatter of measurements for three crystals and 35% under the one measurement for a fourth, the gaps of 11 monolayers were on average a fifth narrower than tunnelling spectra give on a substrate (which itself narrows them), and the ionisation energies of three dichalcogenides were within 0.15 eV of the usual values on a substrate, so that with the narrow gaps their affinities came out 0.4 to 0.6 eV too large, while wide-gap BN's ionisation energy was 1.5 eV too small. Those tests were all without HSE06."}, "notes": ["Energies are for each Å² that the layer has in the crystal.", "The gap is called direct or indirect in the zone of the layer's magnetic cell.", "Here k is in the reciprocal vectors of the layer's cell.", "The f electrons may fill other orbitals in each run in HSE06 or with spin–orbit coupling, which isn't checked, so those gaps are less sure.", "The layer's other figures leave out spin–orbit coupling.", "The free layer keeps the order of spins that it has within the crystal, and no other was tried.", "The layer was relaxed with about 14 Å of vacuum between its images, keeping its symmetry, and wasn't tested for distortions or unstable vibrations. Its cell is converged to about 0.3% by its stress, with any steps made between relaxations in fixed cells.", "The space group and the ground state are the bulk crystal's, as are the sizes of the errors in the later notes, though their warnings about the method hold for the layer too.", "The remaining notes are on the crystal's structure and ground state.", "Nearly all the compounds of At from which the hull is built are copies of like elements' compounds, so a missing competing phase is likelier than usual.", "Spin–orbit coupling, left out unless a result names it, is strong in At. In our r²SCAN tests it raised four astatides' formation energies by 0.2 eV per At atom, lowered KAtF₄'s by as much, and narrowed the astatides' gaps by up to 0.9 eV.", "A partly filled 5f shell has several states in r²SCAN, and a calculation can end in one that is up to 0.1 eV per atom above the lowest, with another gap and another ranking of the magnetic orders.", "The ground state's moments on neptunium are the spins alone, without the orbital moments that spin–orbit coupling brings. The real moments on neptunium, and their order, may be quite different, or they may vanish.", "r²SCAN puts the filled 5f levels of neptunium too high and the empty ones too low, so the real gap may be much wider than r²SCAN's.", "With spin–orbit coupling a gap in r²SCAN+rVV10 is usually too narrow, so it needn't be nearer the real one than the gap without.", "r²SCAN+rVV10 can choose the wrong magnetic order, or give one to a crystal that really has none."], "caution": "Some of these results are doubtful; see the notes after them.", "structure": {"free_layer": {"layer_group_in_its_standard_setting": "p2_1/m11", "cell": {"a": 4.042, "b": 8.074, "gamma": 90.0}, "columns": ["element", "x", "y", "height_Å", "moment_within_its_sphere_μB"], "atoms": [["Np", 0.25, 0.3737, -1.206, 3.34], ["Np", 0.25, 0.8737, -1.206, -3.34], ["Np", 0.75, 0.1263, 1.206, 3.34], ["Np", 0.75, 0.6263, 1.206, -3.34], ["O", 0.25, 0.1249, -0.004, -0.02], ["O", 0.25, 0.6249, -0.004, 0.02], ["O", 0.75, 0.3751, 0.004, -0.02], ["O", 0.75, 0.8751, 0.004, 0.02], ["At", 0.75, 0.1226, -3.172, 0.0], ["At", 0.75, 0.6226, -3.172, 0.0], ["At", 0.25, 0.3774, 3.172, 0.0], ["At", 0.25, 0.8774, 3.172, 0.0]], "relaxed_in": "r²SCAN+rVV10"}, "bulk_crystal": {"origin_choice": 2, "cell": {"a": 4.12, "c": 9.238}, "sites": [["Np", "2c", 0.25, 0.25, 0.1194], ["O", "2a", 0.75, 0.25, 0], ["At", "2c", 0.25, 0.25, 0.6729]], "relaxed_in": "r²SCAN+rVV10", "starting_structure": "a guess, made by putting other elements into another crystal's structure, with its cell estimated from like compounds, by learned potentials and a fit to DFT's volumes"}}, "values": {"exfoliation_energy_meV_per_Å2": null, "layer_band_gap_eV": null, "layer_spacing_in_the_crystal_Å": 9.24, "shortest_contact_between_layers_Å": 4.32}, "ground_state": {"method": "r²SCAN+rVV10", "program": "dft", "energy_above_hull_meV_per_atom": 0, "magnetic_order": "antiferromagnetic", "kind_of_order_is_decided_in_this_method": false}, "notes_on_the_results": {"notes": ["The f electrons of the free layer may have filled other orbitals than in the crystal, since its energy falls unusually far as it relaxes. So the relaxed layer's figures are unreliable, and none is given as a value. Its structure is given as its runs left it.", "The layer's gap comes out indirect, with its valence top at a point near k = (0.33, 0.5) and its conduction bottom at Γ, but by under 0.1 eV, too little for the method to settle.", "In HSE06, by the DFT code, at the same positions and without spin–orbit coupling, the layer's gap is 3.11 eV. That is from a start with the d or f orbitals filled another way, which ends 24 meV per atom below the usual start, with no atom moved. The crystal's gap in HSE06 is 2.70 eV.", "In the DFT code's r²SCAN+rVV10, the layer's gap is 1.25 eV with spin–orbit coupling and 1.38 eV without. The gaps alone don't show whether it has inverted the bands. The run with the coupling was started with the spins along the layer's normal.", "The cell given is the layer's magnetic one, with 2 times the area of its chemical cell.", "Another pattern of opposed spins may be lower in the crystal.", "The shortest contact between the crystal's layers is At–At, which may be partly a chemical bond, unlike those in the van der Waals crystals of our tests.", "The remaining notes are on the crystal's structure and ground state.", "The magnetic order is undecided, since the states that were compared may fill their orbitals differently.", "Relaxing the crystal in its magnetic order failed or led to another order, so its structure is not its own minimum.", "An earlier run with moments ended about 12 meV per atom below the ground state that is given, in a state of the electrons that the final runs didn't find again. So the crystal's energy is probably too high by about that, and the differences between its magnetic orders are in doubt."]}, "run_times": {"this_property": ["r²SCAN+rVV10 single point, 3 runs (12 atoms, 54 k-points, spin-polarised): 61 to 86 s each on 16 vCPUs (Intel Xeon), summing to 3.5 min.", "r²SCAN+rVV10 single point, 2 runs (12 atoms, 18 k-points, spin-polarised, cell with vacuum): 7.9 to 16 min each on 4 vCPUs.", "r²SCAN+rVV10 relaxation in a fixed cell, 4 runs (12 atoms, 18 k-points, spin-polarised, cell with vacuum): from 2.5 min (8 steps) to 5.4 min (7 steps) on 16 vCPUs, summing to 18 min.", "r²SCAN+rVV10 single point with band energies, 5 runs (12 atoms, spin-polarised, cell with vacuum): from 74 s (15 k-points, bands at 15 k-points) to 6.8 min (18 k-points, bands at 49 k-points) on 16 vCPUs, summing to 18 min.", "HSE06 single point with band energies, 2 runs (12 atoms, 15 k-points, bands at 4 k-points, spin-polarised, cell with vacuum): 13 to 50 min each on 32 vCPUs.", "HSE06 single point with band energies, 2 runs (12 atoms, 45 k-points, bands at 4 k-points, spin-polarised): 26 to 33 min each on 16 vCPUs.", "PBEsol+U single point, 4 runs (12 atoms, spin-polarised): from 14 s (8 k-points) to 3.2 min (6 k-points, cell with vacuum) on 4 vCPUs (Intel Xeon), summing to 6.8 min.", "PBEsol+U search for the lowest filling of the orbitals, 2 runs (12 atoms, spin-polarised, light settings): 8.2 min (8 k-points) and 8.9 min (6 k-points, cell with vacuum) on 4 vCPUs (Intel Xeon).", "PBEsol+U single point, with its SCF unconverged (12 atoms, 8 k-points, spin-polarised): 57 s on 4 vCPUs (Intel Xeon).", "r²SCAN+rVV10+SOC single point with band energies, 2 runs (12 atoms, 15 k-points, cell with vacuum): 8.9 min (bands at 15 k-points) and 70 min (with a search for the band edges over many further k-points) on 16 vCPUs (Intel Xeon).", "Together these used 84 vCPU-hours."]}}